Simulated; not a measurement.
{"formula": "SrCaO2", "space_group": "R-3m", "property": "vacancy", "of": {"defect": "Ca vacancy", "ends_as": "Sr on Ca's site beside a vacancy of Sr", "charge": 0}, "method": {"name": "r²SCAN supercell, relaxed in a fixed cell", "program": "dft", "known_error": "In 25 pure metals the vacancy's energy was 0.3 eV from the measured one on average and up to 1.1 eV off, and five vacancies other than O's in compounds with a gap were 0.2 to 1.1 eV too low; no alloy or metallic compound was checked, and of magnetic compounds only two oxides, whose O vacancies were 0.3 and 0.9 eV too high."}, "notes": ["Those differ slightly, which adds to the error of any difference between the runs, and can by itself fail a check.", "It is in a supercell of 64 atoms that repeats every 10.0 Å.", "In the compound the chemical potential of Ca is at most its element's, and wherever it is lower, the vacancy costs less by as much.", "Only the neutral defect was calculated, though in a crystal with a gap a charged one may cost less.", "The remaining notes are on the crystal's structure and ground state.", "The gap in r²SCAN is typically 20 to 30% too narrow, by our tests."], "caution": "Some of these results are doubtful; see the notes after them.", "values": {"formation_energy_with_its_atom_put_in_its_element_eV": 8.53, "the_same_with_no_atom_moved_eV": 9.89, "element_as": "fcc Ca (space group Fm-3m)", "change_of_net_moment_muB": 1.9}, "structure": {"cell": {"a": 3.517, "c": 17.289}, "sites": [["Sr", "3a", 0, 0, 0], ["Ca", "3b", 0, 0, 0.5], ["O", "6c", 0, 0, 0.2452]], "relaxed_in": "r²SCAN", "starting_structure": "a calculated one from the Alexandria database"}, "ground_state": {"method": "r²SCAN", "program": "dft", "energy_above_hull_meV_per_atom": 28, "magnetic_order": "none"}, "notes_on_the_results": {"notes": ["Relaxing moves the nearest atoms: 6 O by 0.07 Å outwards on average. One Sr atom moves into the empty site and leaves its own, so the defect is an antisite beside a vacancy of Sr. The distances that shorten by 0.4 Å or more, to under 3.6 Å, are 2 Sr–Sr from 6.11 to 3.58 Å, 2 Ca–Sr from 4.98 to 3.55 Å, 2 O–Sr from 4.29 to 2.50 Å, 2 Ca–Sr from 6.10 to 3.58 Å and 2 O–Sr from 5.51 to 2.57 Å.", "The crystal's gap in r²SCAN is 3.90 eV, and the vacancy leaves 2.0 holes in the valence band or near it. Electrons or holes crowd the band of so small a cell, and an estimate of that, 0.04 eV, has been taken off the energy.", "Many real oxides, nitrides and halides trap a hole on one or two anions beside a cation's vacancy, and a functional without exact exchange tends to spread it. So such a vacancy's empty levels may lie much deeper in the gap, and nothing here shows that it is a shallow acceptor.", "A learned potential (PET-OMat) gave DFT its first guess, and found no other low minimum by pushing the atoms around this vacancy. Two further starting structures for DFT had a new bond between two of the vacancy's anions. Those gave no clearly lower form. The potential also relaxed nearby atoms of other elements into the empty site. Only its lowest result was a further starting structure for DFT, with one Sr moved in from 3.5 Å away. That led to the lowest form. No run began with a new bond between the anions around the site that the Sr left, which might lower the form with the moved Sr. A form with the site still empty could persist behind a barrier, which wasn't calculated. Such a search can miss a still lower form. Also relaxed: the same site from its first guess, 0.40 eV higher (its largest move is O's 0.20 Å); the same site from a starting structure with bonded anions, 1.87 eV higher (its largest move is O's 0.93 Å, its shortest new contact is O–O at 1.54 Å and its highest filled level lies about 0.4 eV above the valence band); the same site from a starting structure with bonded anions, 2.17 eV higher (its largest move is O's 1.00 Å, its shortest new contact is O–O at 1.54 Å and its highest filled level lies about 0.5 eV above the valence band). Part of that comparison is only on the relaxation's coarser k-points.", "The remaining notes are on the crystal's structure and ground state.", "Learned potentials relaxed some other structures of this formula and put them higher, and DFT didn't calculate them, so one may still be lower."]}, "run_times": {"this_property": ["The learned potential PET-OMat, relaxations of a supercell with a vacancy (63 atoms, 1 defect position): 29 s on 16 vCPUs (AMD EPYC).", "r²SCAN relaxation in a fixed cell, 4 runs (63 atoms, 2×2×2 k-mesh): from 20 s (4 steps) to 66 s (spin-polarised, 5 steps) on 16 vCPUs (Intel Xeon), summing to 3.3 min.", "r²SCAN single point, 9 runs (63 atoms, spin-polarised): from 25 s to 97 s (both of those: 2×2×2 k-mesh) on 16 vCPUs (Intel Xeon), summing to 7.1 min.", "r²SCAN single point, 2 runs (4 atoms): 3 s (128 k-points) and 3 s (432 k-points) on 4 vCPUs (AMD EPYC).", "r²SCAN single point (63 atoms, 2×2×2 k-mesh, spin-polarised): 7.5 min on 16 vCPUs (Intel Xeon).", "r²SCAN relaxation in a fixed cell, 3 runs (2×2×2 k-mesh): from 73 s (64 atoms, 4 steps) to 2.7 min (63 atoms, 4 steps) on 4 vCPUs (Intel Xeon), summing to 6.3 min.", "r²SCAN single point, 8 runs (63 atoms, spin-polarised): from 74 s (2×2×2 k-mesh) to 10 min (3×3×3 k-mesh) on 4 vCPUs (Intel Xeon), summing to 33 min.", "Together these used 7.5 vCPU-hours.", "Its runs, timed or not, include those on the perfect crystal, but not any shared ones behind its element's energy.", "Besides those, the learned potential PET-OMat, relaxations with an atom of another element moved into the empty site: 7 min on 16 vCPUs (AMD EPYC), for 64 vacancies at once."]}}